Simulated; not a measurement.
{"formula": "Ti2Ru3As2", "space_group": "R3m", "property": "Pockels effect", "method": {"name": "r²SCAN perturbation theory for χ⁽²⁾, the Raman tensors, the Born charges and the vibrations at Γ, in a clamped cell at 0 K and at low optical frequency", "program": "The DFT code, with our own scripts for combining those by Veithen, Gonze and Ghosez's formula", "known_error": "The error of these figures isn't known, since our tests against measurement counted no such run."}, "caution": "Some of these results are doubtful; see the notes after them.", "structure": {"cell": {"a": 4.211, "c": 20.565}, "sites": [["Ti", "3a", 0, 0, 0], ["Ti", "3a", 0, 0, 0.4889], ["Ru", "3a", 0, 0, 0.1227], ["Ru", "3a", 0, 0, 0.6173], ["Ru", "3a", 0, 0, 0.8719], ["As", "3a", 0, 0, 0.2523], ["As", "3a", 0, 0, 0.7403]], "relaxed_in": "r²SCAN", "starting_structure": "a calculated one from the Open Quantum Materials Database"}, "values": {"largest_r_pm_per_V": null, "largest_n3r_pm_per_V": null, "largest_n3r_over_the_permittivity_along_the_field_pm_per_V": null}, "ground_state": {"method": "r²SCAN", "program": "dft", "energy_above_hull_meV_per_atom": 29, "magnetic_order": "none"}, "notes_on_the_results": {"notes": ["This run failed a check, so its figures are only in these notes, as calculated, and aren't given as values. In r²SCAN the least direct gap is only 0.58 eV, under our limit of 0.7 eV, below which a response of third order depends strongly on the gap, and may not be converged.", "The electrons' response keeps r²SCAN's own gap, which is about 0.6 eV on its k-mesh, though a mesh can miss the band edges. The cell is clamped, as above its acoustic resonances, so the part that a piezoelectric strain adds is left out.", "r in pm/V, with its electrons' and its ions' parts in brackets, and x along a and z along c: r₂₂ = −1.44 (−2.40, +0.96), r₁₃ = −1.07 (−1.35, +0.28), r₃₃ = −0.99 (+0.10, −1.09), r₅₁ = −0.59 (−1.40, +0.81), and symmetry gives the rest.", "The largest coefficient for any polarisation of the light and direction of the field is 1.96 pm/V, for light polarised at θ = 71° from z and φ = −30° from x, and a field at θ = 57° from z and φ = −30° from x. The clamped permittivity along that field is 52.5.", "Of that coefficient, taken as positive, the electrons give +3.18 pm/V and the ions −1.21. The ions' largest parts come from the vibrations at 163 cm⁻¹ (−0.68 pm/V, with its kinetic energy 52% on As, 32% on Ru and 16% on Ti), 238 cm⁻¹ (−0.37 pm/V, with 54% on Ru, 34% on Ti and 12% on As) and 244 cm⁻¹ (−0.21 pm/V, with 69% on Ru, 19% on Ti and 12% on As).", "The electrons' refractive index n at low frequency is 5.159 for light polarised across c and 5.082 along it. A field E changes the refractive index n by −n³rE/2.", "The product n³r reaches 269 pm/V, for about the same light and field as r.", "The ratio of n³r to the clamped permittivity along the field reaches 5.14 pm/V, for about the same light and field as r.", "The remaining notes are on the crystal's structure and ground state.", "At its size, the gap in r²SCAN is typically 20 to 40% too narrow, by our tests, and can be under half the real one."]}, "run_times": {"this_property": ["r²SCAN DFPT Raman tensors and χ⁽²⁾ with their ground state (7 atoms, 6×6×6 k-mesh, 11×11×11 k-mesh for the density and further k-points of its own for the field's response): 4.1 min on 16 vCPUs (AMD EPYC).", "r²SCAN DFPT Γ-point phonons, permittivity and Born charges with their ground state (7 atoms, 392 k-points, further k-points of its own for the field's response): 32 s on 16 vCPUs (AMD EPYC).", "Together these used 74 vCPU-minutes."]}}